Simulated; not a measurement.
{"formula": "MoRuRhIr", "space_group": "Pmmm", "property": "Bader charges", "method": {"name": "r²SCAN, with Bader's analysis of the density", "program": "our DFT code", "known_error": "In our tests on over 100 crystals, our DFT code's and VASP's mean charges of an element differed by 0.01 e in the median, and by about 0.3 e at most, in perchlorates, where our DFT code's match a calculation with all the electrons."}, "notes": ["A Bader charge is not an oxidation state: in a salt it's usually smaller, and in an alloy it also counts how the atoms share the space.", "Our own script averages the atoms' charges, and gives any maximum of the density on a bond between two like atoms of a non-metal or metalloid to those atoms.", "Electrons between the atoms, as in an electride, count as an atom's unless the density has a maximum there.", "The values leave out spin–orbit coupling."], "structure": {"cell": {"a": 3.808, "b": 3.828, "c": 3.879}, "sites": [["Mo", "1a", 0, 0, 0], ["Ru", "1f", 0.5, 0.5, 0], ["Rh", "1g", 0, 0.5, 0.5], ["Ir", "1d", 0.5, 0, 0.5]], "relaxed_in": "r²SCAN", "starting_structure": "a calculated one from the Alexandria database"}, "values": {"mean_charges_e": {"Mo": 1.06, "Ru": -0.08, "Rh": -0.32, "Ir": -0.66}, "mean_basin_volumes_Å3": {"Mo": 12.2, "Ru": 13.9, "Rh": 14.1, "Ir": 16.3}}, "ground_state": {"method": "r²SCAN", "program": "our DFT code", "energy_above_hull_meV_per_atom": 73, "magnetic_order": "none"}, "run_times": {"this_property": ["Our DFT code, r²SCAN single point with Bader charges (4 atoms, 3,718 k-points): 56 s on 4 vCPUs (Intel Xeon)."]}}